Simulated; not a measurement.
{"formula": "Pr2Be2GeO7", "space_group": "P-42_1m", "property": "Bader charges", "method": {"name": "r²SCAN, with Bader's analysis of the density", "program": "our DFT code", "known_error": "In our tests on ten compounds of lanthanides with 4f in the core, our DFT code's charge on the lanthanide was 0.03 to 0.08 e higher than VASP's, and no other element's differed by more."}, "notes": ["Sites are numbered by element in the order of the structure's list, and are given only where an element's atoms differ by 0.05 e or more.", "A Bader charge is not an oxidation state: in a salt it's usually smaller, and in an alloy it also counts how the atoms share the space.", "Our own script averages the atoms' charges, and gives any maximum of the density on a bond between two like atoms of a non-metal or metalloid to those atoms.", "The remaining notes are on the crystal's structure and ground state.", "Pr is calculated as trivalent, with its 4f electrons held in the core, so their moment and levels are left out. Its PAW file is pslibrary's, regenerated with an added f projector that was set by agreement with VASP.", "Pr's filled 4f level can really lie above the anions' bands, and narrow the gap greatly.", "The gap in r²SCAN is usually too narrow, unless a real 4f level lies inside it."], "values": {"mean_charges_e": {"Pr": 2.26, "Be": 1.76, "Ge": 2.47, "O": -1.5}, "charges_of_unlike_sites_e": {"O1": -1.61, "O2": -1.55, "O3": -1.45}, "mean_basin_volumes_Å3": {"Pr": 16.8, "Be": 1.4, "Ge": 7.4, "O": 14.2}}, "structure": {"cell": {"a": 7.627, "c": 4.925}, "sites": [["Pr", "4e", 0.1597, 0.6597, 0.4956], ["Be", "4e", 0.367, 0.867, 0.0392], ["Ge", "2a", 0, 0, 0], ["O", "2c", 0, 0.5, 0.8324], ["O", "4e", 0.3583, 0.8583, 0.7196], ["O", "8f", 0.0769, 0.1732, 0.7987]], "relaxed_in": "r²SCAN", "starting_structure": "a measured one from the Crystallography Open Database"}, "ground_state": {"method": "r²SCAN", "program": "our DFT code", "energy_above_hull_meV_per_atom": 0, "magnetic_order_without_4f_moments": "none"}, "run_times": {"this_property": ["Our DFT code, r²SCAN single point with Bader charges (24 atoms, 128 k-points): 38 s on 4 vCPUs (AMD EPYC)."]}}